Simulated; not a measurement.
{"formula": "Ti3VN4", "space_group": "Cmmm", "property": "surface energy and work function", "of": {"face": "(1 1 0)", "termination": "half a plane of TiV, with 2 N at 1.23 Å beneath it as cut"}, "method": {"name": "r²SCAN on a slab", "program": "dft", "known_error": "In our r²SCAN tests on four faces of Fe and Ni, work functions were 0.25 to 1.0 eV too low, and Fe's mean surface energy matched measurement; other magnets' are untested."}, "notes": ["The slab was started in the crystal's magnetic order, and no other was tried at the face.", "The surface stress is rough: in our test on one face of a metal, it went from 0.8 to 1.9 N/m with the mesh and the thickness.", "The moments are sizes, for each element's outermost atoms, however deep those lie. Each is within a sphere whose radius is about 0.4 of its atom's shortest bond, so a change in that bond at the face changes the value by that alone.", "The cut leaves half of one plane on each side, and a face that ends in a whole plane can have very different values.", "The cut breaks 32.4 Ti–V (2.98 Å), 26.0 Ti–Ti (2.98 Å), 19.5 Ti–N (2.11 Å), 19.5 V–N (2.11 to 2.12 Å) and 6.5 V–V (2.98 Å) bonds per nm², for the two new faces together.", "The slab is bare and stoichiometric. A learned potential (PET-OMat) chose its cut and starting positions, from which r²SCAN relaxed it, with its middle held. A reconstruction may have been missed, and no other thickness was tried.", "The remaining notes are on the crystal's structure and ground state.", "r²SCAN can give a metal moments that are too large, or that the real one lacks, and can choose the wrong order."], "structure": {"cell": {"a": 5.97, "b": 8.435, "c": 2.982}, "sites": [["Ti", "2a", 0, 0, 0], ["Ti", "4f", 0.25, 0.25, 0.5], ["V", "2b", 0.5, 0, 0], ["N", "4h", 0.2469, 0, 0.5], ["N", "4i", 0, 0.2493, 0]], "relaxed_in": "r²SCAN", "starting_structure": "a calculated one from the Alexandria database", "slab": {"atoms": 48, "thickness_A": 14.6, "surface_cell": {"a": 5.97, "b": 5.97, "gamma": 120.0}}}, "values": {"surface_energy_J_per_m2": 2.95, "work_function_eV": 3.35, "tensile_surface_stress_averaged_over_directions_N_per_m": 0.1, "outer_atoms_move_out_from_slab_middle_A": {"Ti": -0.25, "V": -0.36}, "moment_within_spheres_of_topmost_atoms_μB": {"V": 1.02}, "their_moment_within_spheres_in_the_crystal_μB": {"V": 1.44}}, "ground_state": {"method": "r²SCAN", "program": "dft", "energy_above_hull_meV_per_atom": 10, "magnetic_order": "antiferromagnetic"}, "notes_on_the_results": {"notes": ["Another cut of this face gives 3.12 J/m²."]}, "run_times": {"this_property": ["The learned potential PET-OMat, first guess at the structure, which DFT may not use (16 atoms): 8 s on 4 vCPUs (Intel Xeon).", "The learned potential PET-OMat, screening and relaxations of candidate slabs, 3 runs (at most 96 atoms): from 35 s (1 face) to 79 s (13 faces) on 16 vCPUs, summing to 2.7 min.", "r²SCAN relaxation in a fixed cell, 4 runs (48 atoms, 49 k-points, spin-polarised, cell with vacuum): from 91 s to 4.7 min (both of those: 6 steps) on 16 vCPUs (AMD EPYC), summing to 11 min.", "r²SCAN single point, 7 runs (spin-polarised): from 50 s (16 atoms, 1,600 k-points) to 5.0 min (48 atoms, 100 k-points, cell with vacuum) on 16 vCPUs (AMD EPYC), summing to 17 min.", "Together these used 8.2 vCPU-hours.", "These runs were for 4 cuts of its faces together."]}}